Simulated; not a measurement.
{"formula": "K4MnMo4O15", "space_group": "P-3", "property": "phonon spectrum", "method": {"name": "harmonic phonons by finite displacements in r²SCAN+U", "program": "The DFT code for the forces and phonopy 4.13 for the interpolation, with our own scripts for the force constants and sums", "known_error": "In our tests of r²SCAN on magnetic insulators, mostly with a U, the highest optical frequency at Γ, without any longitudinal shift, was typically 1% from the measured one and at worst 35% (17 crystals), and the entropy, which lacks the spins' part, up to 22% too low (4)."}, "notes": ["The force constants are from frozen waves at 4 distinct wavevectors, on a superlattice that is at least 16 Å across.", "The LO–TO splitting is from Born charges and ε∞ found by perturbation theory with PBEsol+U, on the crystal as relaxed in PBEsol+U, with a U of 3.9 eV on Mn and 4.38 eV on Mo, so the longitudinal modes and the highest frequency are less sure than the rest.", "The optical frequencies at Γ are without the shift of the longitudinal modes.", "The sums over the modes are given whether or not the crystal survives to each temperature, and leave out anharmonicity, thermal expansion and the spins' part.", "An instability between the calculated wavevectors could be missed, as could a weak one to a uniform strain.", "The Debye temperature is that of a Debye spectrum with the same mean frequency, and can lie far from the usual one, which rests on the sound waves.", "The dispersion's lines are in the reciprocal axes of the conventional cell, and run from Γ up to the wave that doubles the primitive cell. A point with * is interpolated, which is least sure for the lowest branches, and can make a real mode imaginary. At ζ = 0 the longitudinal modes have their shift for that direction. Only the lowest and the highest modes are listed, and … stands for the rest.", "The remaining notes are on the crystal's structure and ground state.", "In our tests on oxides of divalent Mn or Ni, the gap in r²SCAN with a U was mostly too narrow, by up to 1.8 eV.", "r²SCAN+U can choose the wrong magnetic order, or give one to a crystal that really has none."], "values": {"has_imaginary_modes": false, "highest_frequency_cm-1": 959, "optical_frequencies_at_gamma_cm-1": [40, 56, 66, 66, 68, 68, 72, 72, 83, 83, 85, 89, 89, 91, 94, 96, 96, 96, 104, 105, 105, 108, 110, 110, 117, 117, 119, 119, 122, 124, 125, 126, 133, 133, 135, 135, 137, 137, 138, 139, 143, 149, 149, 150, 152, 152, 159, 159, 160, 160, 162, 166, 171, 173, 173, 179, 181, 181, 182, 182, 195, 198, 198, 208, 213, 218, 218, 223, 223, 224, 239, 239, 239, 242, 242, 288, 290, 306, 306, 317, 317, 317, 319, 319, 321, 327, 327, 334, 334, 347, 347, 348, 352, 353, 353, 357, 357, 357, 364, 369, 369, 376, 376, 394, 394, 397, 398, 398, 406, 427, 440, 732, 732, 737, 737, 802, 802, 806, 819, 823, 823, 866, 866, 867, 874, 875, 875, 876, 876, 881, 881, 887, 894, 925, 925, 930, 930, 931, 936, 948, 949], "highest_longitudinal_frequency_at_gamma_cm-1": 956, "frequencies_at_zone_boundary_cm-1": {"M": [34, 38, 39, 43, 55, 59, 66, 68, 70, 74, 74, 78, 78, 81, 84, 86, 89, 90, 95, 96, 99, 101, 102, 103, 107, 110, 113, 114, 115, 118, 118, 121, 122, 122, 125, 130, 131, 133, 136, 139, 140, 140, 146, 149, 149, 150, 153, 154, 155, 158, 160, 163, 166, 167, 168, 170, 171, 176, 179, 183, 185, 189, 194, 195, 196, 203, 210, 213, 213, 219, 221, 223, 225, 226, 238, 239, 246, 246, 284, 286, 303, 311, 315, 318, 323, 326, 327, 328, 333, 333, 337, 339, 339, 342, 344, 351, 353, 353, 358, 358, 362, 363, 366, 368, 374, 377, 393, 394, 396, 399, 401, 404, 432, 436, 732, 735, 749, 759, 801, 802, 807, 822, 831, 850, 858, 859, 870, 875, 875, 878, 880, 881, 886, 889, 890, 903, 926, 929, 930, 932, 934, 936, 948, 948], "A": [35, 35, 42, 42, 50, 58, 70, 70, 70, 75, 77, 77, 80, 80, 89, 91, 91, 94, 98, 100, 101, 101, 107, 107, 107, 107, 112, 112, 115, 115, 122, 122, 122, 122, 125, 127, 128, 130, 130, 140, 140, 141, 147, 148, 148, 148, 152, 154, 154, 158, 158, 161, 161, 162, 171, 176, 181, 182, 182, 183, 183, 188, 189, 189, 193, 193, 208, 215, 215, 216, 226, 226, 226, 238, 238, 240, 241, 241, 288, 290, 308, 308, 317, 318, 318, 319, 319, 321, 326, 326, 333, 333, 343, 343, 353, 353, 354, 354, 358, 361, 361, 365, 365, 370, 370, 373, 395, 395, 399, 399, 399, 409, 434, 441, 729, 729, 740, 740, 803, 803, 817, 817, 819, 832, 856, 856, 860, 861, 866, 866, 885, 885, 890, 890, 892, 920, 927, 927, 928, 930, 930, 947, 949, 959], "L": [43, 43, 50, 51, 52, 59, 63, 64, 68, 72, 73, 77, 80, 82, 85, 89, 91, 92, 93, 97, 98, 99, 105, 106, 107, 109, 112, 112, 114, 118, 120, 120, 122, 125, 128, 130, 131, 132, 135, 137, 138, 140, 141, 149, 150, 151, 154, 154, 158, 159, 164, 165, 166, 167, 168, 168, 173, 177, 180, 180, 186, 188, 193, 195, 198, 203, 208, 211, 213, 220, 221, 224, 226, 226, 236, 241, 245, 246, 284, 286, 304, 311, 315, 317, 321, 322, 326, 327, 332, 335, 338, 338, 339, 342, 344, 348, 353, 356, 358, 359, 360, 361, 368, 369, 372, 372, 395, 395, 397, 399, 404, 406, 432, 432, 730, 740, 744, 753, 800, 802, 805, 823, 829, 834, 855, 855, 858, 862, 867, 869, 877, 886, 887, 892, 898, 920, 926, 927, 927, 933, 937, 946, 949, 950]}, "dispersion_cm-1": {"(ζ, 0, 0)": {"ζ = 0": [0, 0, 0, 40, 56, 66, 68, 68, 68, 72, 72, 83, 84, 85, 89, 89, 91, 94, 96, 96, "…", 931, 933, 936, 949, 949], "ζ = 1/4*": [19, 23, 40, 43, 52, 62, 63, 68, 69, 73, 75, 79, 81, 84, 86, "…", 930, 934, 935, 948, 949], "ζ = 1/2": [34, 38, 39, 43, 55, 59, 66, 68, 71, 74, 74, 78, 78, 81, 85, "…", 932, 934, 936, 948, 949]}, "(ζ, ζ, 0)": {"ζ = 0": [0, 0, 0, 40, 56, 66, 68, 68, 68, 72, 72, 83, 84, 85, 89, 89, 91, 94, 96, 96, "…", 931, 933, 936, 949, 949], "ζ = 1/3*": [39, 40, 40, 44, 52, 52, 59, 70, 73, 73, 77, 78, 78, 81, 89, 89, 89, 94, 94, 97, 97, 100, "…", 928, 928, 931, 931, 931, 937, 948, 948], "ζ = 1/2": [34, 38, 39, 43, 55, 59, 66, 68, 71, 74, 74, 78, 78, 81, 85, "…", 932, 934, 936, 948, 949]}, "(0, 0, ζ)": {"ζ = 0": [0, 0, 0, 45, 56, 66, 66, 68, 68, 72, 72, 83, 83, 85, 89, 89, 91, 96, 96, 96, 96, 105, 105, 105, "…", 930, 930, 931, 947, 949, 956], "ζ = 1/4*": [20, 20, 37, 47, 55, 55, 61, 70, 70, 75, 75, 82, 82, 84, 89, 89, 91, 94, 96, 100, 100, 104, "…", 929, 930, 930, 947, 949, 958], "ζ = 1/2": [35, 35, 42, 42, 50, 58, 70, 70, 70, 75, 77, 77, 80, 80, 89, 91, 91, 95, 98, 100, 101, 101, "…", 928, 930, 930, 947, 949, 960]}}, "density_of_states": {"bin_width_cm-1": 50, "percent_of_modes": [3, 12, 17, 14, 9, 1, 11, 10, 3, 0, 0, 0, 0, 0, 2, 1, 4, 8, 6, 0]}, "mean_frequency_cm-1": 343, "mean_frequency_by_element_cm-1": {"K": 125, "Mn": 187, "Mo": 286, "O": 427}, "debye_temperature_of_the_mean_frequency_K": 659, "widest_gap_cm-1": 287, "branch_groups": [{"branches": 78, "range_cm-1": [0, 248], "kinetic_energy_percent": {"O": 42, "K": 31, "Mo": 21}}, {"branches": 2, "range_cm-1": [284, 290], "kinetic_energy_percent": {"O": 86, "Mo": 13}}, {"branches": 26, "range_cm-1": [300, 378], "kinetic_energy_percent": {"O": 89}}, {"branches": 6, "range_cm-1": [393, 409], "kinetic_energy_percent": {"O": 92}}, {"branches": 2, "range_cm-1": [427, 442], "kinetic_energy_percent": {"O": 79, "Mo": 20}}, {"branches": 4, "range_cm-1": [729, 785], "kinetic_energy_percent": {"O": 80, "Mo": 20}}, {"branches": 26, "range_cm-1": [799, 959], "kinetic_energy_percent": {"O": 86, "Mo": 14}}], "zero_point_energy_meV_per_atom": 63.9, "vibrational_free_energy_meV_per_atom": {"50 K": 63, "100 K": 61, "200 K": 47, "298 K": 26, "600 K": -76, "1000 K": -267}, "vibrational_entropy_J_per_K_mol_atoms": {"50 K": 2.6, "100 K": 7.9, "200 K": 17.4, "298 K": 24.6, "600 K": 39.5, "1000 K": 51.5}, "isochoric_heat_capacity_J_per_K_mol_atoms": {"50 K": 5.0, "100 K": 10.7, "200 K": 16.5, "298 K": 19.3, "600 K": 22.9, "1000 K": 24.1}, "isochoric_specific_heat_at_298_K_J_per_g_K": 0.555, "mean_on_site_force_constant_N_per_m": {"K": 41, "Mn": 132, "Mo": 926, "O": 253}, "rms_displacement_along_one_axis_at_298_K_Å": {"K": 0.146, "Mn": 0.1, "Mo": 0.095, "O": 0.126}, "rms_displacement_along_one_axis_at_0_K_Å": {"K": 0.064, "Mn": 0.046, "Mo": 0.038, "O": 0.066}, "rms_displacement_by_axis_at_298_K_Å": {"K": {"c": 0.166, "perpendicular to c": 0.135}, "Mn": {"c": 0.102, "perpendicular to c": 0.098}, "Mo": {"c": 0.098, "perpendicular to c": 0.094}, "O": {"c": 0.127, "perpendicular to c": 0.126}}}, "structure": {"cell": {"a": 10.374, "c": 8.169}, "sites": [["K", "1a", 0, 0, 0], ["K", "1b", 0, 0, 0.5], ["K", "6g", 0.0889, 0.3917, 0.1384], ["Mn", "2d", "1/3", "2/3", 0.464], ["Mo", "2d", "1/3", "2/3", 0.8599], ["Mo", "6g", 0.0178, 0.3406, 0.6391], ["O", "6g", 0.0085, 0.2172, 0.7916], ["O", "6g", 0.017, 0.2744, 0.4437], ["O", "6g", 0.1409, 0.6361, 0.3388], ["O", "6g", 0.1757, 0.6548, 0.9511], ["O", "6g", 0.1875, 0.519, 0.6622]], "relaxed_in": "r²SCAN+U (U = 1.7 eV on Mn and 2.7 eV on Mo)", "starting_structure": "a calculated one from the Materials Project"}, "ground_state": {"method": "r²SCAN+U", "program": "dft", "energy_above_hull_meV_per_atom": 0, "magnetic_order": "antiferromagnetic"}, "notes_on_the_results": {"notes": ["The zone's boundary is listed only where a wave doubles the cell. The softest mode there has 45% of its kinetic energy on Mo, 32% on O and 15% on K, and moves the atoms mostly along c.", "The forces are those of its calculated antiferromagnetic order at 0 K."]}, "run_times": {"this_property": ["r²SCAN+U single point, 224 runs (spin-polarised): from 32 s (48 atoms, 24 k-points) to 5.5 min (96 atoms, 12 k-points) on 16 vCPUs, summing to 5.8 h.", "PBEsol+U single point (48 atoms, 12 k-points, spin-polarised): 20 s on 4 vCPUs (AMD EPYC).", "PBEsol+U single point (48 atoms, 80 k-points, spin-polarised): 36 s on 16 vCPUs (AMD EPYC).", "PBEsol+U relaxation (48 atoms, 12 k-points, spin-polarised, 6 steps): 25 s on 16 vCPUs (AMD EPYC).", "PBEsol+U single point with band energies, 2 runs (48 atoms, 80 k-points, spin-polarised): 44 s (bands at 10 k-points) and 77 s (bands at 26 k-points) on 16 vCPUs.", "PBEsol+U DFPT permittivity and Born charges with their ground state (48 atoms, 12 k-points, further k-points of its own for the field's response, spin-polarised): 63 s on 16 vCPUs (AMD EPYC).", "phonopy, phonon spectrum and thermal properties from given force constants (48 atoms): 62 s on 4 vCPUs (Intel Xeon).", "phonopy, phonon density of states from given force constants (48 atoms): 19 s on 4 vCPUs (Intel Xeon).", "phonopy, phonon dispersion from given force constants (48 atoms): 4 s on 4 vCPUs (Intel Xeon).", "Together these used 93 vCPU-hours."]}}